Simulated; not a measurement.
{"formula": "Pr2Ru2O7", "space_group": "Fd-3m", "property": "vacancy", "of": {"defect": "O vacancy", "site": ["O", "48f", 0.4207, 0.125, 0.125], "charge": 0}, "method": {"name": "r²SCAN supercell, relaxed in a fixed cell", "program": "our DFT code", "known_error": "In 25 pure metals the vacancy's energy was 0.3 eV from the measured one on average and up to 1.1 eV off, and O's in twelve oxides 0.8 eV and up to 1.9; no alloy or metallic compound was checked, and of magnetic compounds only two oxides, whose O vacancies were 0.3 and 0.9 eV too high."}, "notes": ["It is in an antiferromagnetic supercell of 88 atoms that repeats every 10.4 Å.", "The 4f electrons of Pr are held in the core, so a vacancy's electrons or holes can't change their number here. If they do in the real crystal, the vacancy takes less energy.", "In the compound the chemical potential of O is at most its element's, and wherever it is lower, the vacancy costs less by as much.", "Only the neutral defect was calculated, though in a crystal with a gap a charged one may cost less.", "An element's sites are numbered in the order in which the structure lists them.", "The remaining notes are on the crystal's structure and ground state.", "Pr is calculated as trivalent, with its 4f electrons held in the core, so their moment and levels are left out. Its PAW file is pslibrary's, regenerated with an added f projector that was set by agreement with VASP.", "Pr's filled 4f level can really lie above the anions' bands, and narrow the gap greatly.", "r²SCAN can choose the wrong magnetic order, or give one to a crystal that really has none."], "caution": "The crystal's structure or ground state is in some doubt; see the notes after the results.", "structure": {"origin_choice": 2, "cell": {"a": 10.439}, "sites": [["Pr", "16c", 0, 0, 0], ["Ru", "16d", 0.5, 0.5, 0.5], ["O", "8a", 0.125, 0.125, 0.125], ["O", "48f", 0.4207, 0.125, 0.125]], "relaxed_in": "r²SCAN", "starting_structure": "a calculated one from the Materials Project"}, "values": {"formation_energy_with_its_atom_put_in_its_element_eV": 4.13, "the_same_with_no_atom_moved_eV": 4.6, "element_as": "O₂ molecules", "change_of_net_moment_without_4f_moments_muB": 0.0}, "ground_state": {"method": "r²SCAN", "program": "our DFT code", "energy_above_hull_meV_per_atom": 12, "magnetic_order_without_4f_moments": "antiferromagnetic", "kind_of_order_is_decided_in_this_method": false}, "notes_on_the_results": {"notes": ["Of the sites that DFT relaxed, the cheapest is O2.", "Relaxing moves the nearest atoms: 2 Ru by 0.02 Å inwards.", "The crystal's gap in r²SCAN is 0.13 eV, and the vacancy leaves no level deep in it, and no free electrons or holes. Its filled levels lie in the valence band or near it, so any electrons that it frees lie that low, which doesn't rule out a deep donor.", "A learned potential (PET-OMat) gave DFT its first guesses, and found no other low minimum by pushing the atoms around this vacancy. Also relaxed: another O2, 0.12 eV higher (its largest move is Pr's 0.25 Å and its highest filled level lies about 0.2 eV above the valence band); a third O2, 0.16 eV higher (its largest move is Pr's 0.17 Å). A further site was relaxed only with that potential, which puts O1 higher, though it can misrank them.", "The remaining notes are on the crystal's structure and ground state.", "The magnetic order is undecided, since the states that were compared may fill their orbitals differently.", "In its magnetic order, a distortion shifts atoms by up to 0.02 Å, which is averaged out in the structure that is given.", "Without a U, the gap in r²SCAN of a compound with moments on an open d shell can be several times too narrow.", "The ground state leaves out spin–orbit coupling, which is strong on Ru, and can change or remove the moments, and with them the order and any gap."]}, "run_times": {"this_property": ["The learned potential PET-OMat, relaxations of a supercell with a vacancy (87 atoms, 4 defect positions): 52 s on 16 vCPUs (Intel Xeon).", "Our DFT code, r²SCAN relaxation in a fixed cell, 4 runs (3×3×3 k-mesh, spin-polarised): from 6.1 min (87 atoms, 9 steps) to 9.1 min (87 atoms, 7 steps) on 16 vCPUs (AMD EPYC), summing to 29 min.", "Our DFT code, r²SCAN single point, 8 runs (spin-polarised): from 29 s (44 atoms, 54 k-points) to 4.8 min (87 atoms, 3×3×3 k-mesh) on 16 vCPUs (AMD EPYC), summing to 21 min.", "Together these used 14 vCPU-hours.", "Its runs, timed or not, include those on the perfect crystal, but not any shared ones behind its element's energy."]}}